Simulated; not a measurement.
{"formula": "ZrPdGa2", "space_group": "Cmcm", "property": "orbital make-up of the electronic states", "method": {"name": "r²SCAN, with Löwdin's projections of the states", "program": "our DFT code", "known_error": "In our tests on 61 crystals, our DFT code and VASP agreed within 0.05 eV on a centre and 1 point on a share nine times in ten, but another choice of orbitals often changes a share by 10 to 60% of itself, and typically moves a centre by 0.1 eV, or by 0.3 for an early metal's d and 0.7 for a metal's p."}, "notes": ["Our DFT code projects the states on free atoms' orbitals, made orthogonal by Löwdin's method, and our own script averages over energy, so counts and shares are approximate.", "A shell's centre is the mean energy of the middle 80% of its filled states, over all its element's atoms, and its marks are the means around their 10% and 90% points. Its count includes its share of the bonds, so a formally empty shell has one too.", "Energies are from the Fermi level, and states are counted down to −12 eV, or −17 for Zr 4d, Ga 4s and Ga 4p. A shell may have gaps between its marks, so its centre is a mean and needn't be a level. Weight in a distant band can pull a mark far out, and the centre too.", "Densities of states are of both spins, and are converged to about 5%, except beside narrow peaks and in dips. Those at the Fermi level are averaged over about 0.1 eV, so beside a steep edge they take in its tail.", "The rest of the states lies in shells that aren't named, such as most elements' outer s, or in no orbital, as between the atoms. Most metals' empty p shells aren't projected on, so their neighbours' counts and shares take in part of that weight."], "caution": "The crystal's structure or ground state is in some doubt; see the notes after the results.", "values": {"filled_shells": {"Zr 4d": {"electrons_per_atom": 3.0, "centre_eV": -2.43, "lower_mark_eV": -6.4, "upper_mark_eV": -0.6}, "Pd 4d": {"electrons_per_atom": 9.2, "centre_eV": -4.16, "lower_mark_eV": -5.6, "upper_mark_eV": -2.5}, "Ga 4s": {"electrons_per_atom": 1.0, "centre_eV": -7.46, "lower_mark_eV": -9.9, "upper_mark_eV": -2.8}, "Ga 4p": {"electrons_per_atom": 2.3, "centre_eV": -3.62, "lower_mark_eV": -7.8, "upper_mark_eV": -1.1}}, "states_at_the_fermi_level_per_eV_per_atom": 0.46, "mean_states_per_eV_per_atom_in_ranges_from_the_fermi_level": {"−1.5 to 0 eV": 0.43, "−0.3 to 0 eV": 0.28, "0 to 0.3 eV": 0.53, "0 to 1.5 eV": 0.52}, "shares_at_the_fermi_level_percent": {"Zr 4d": 56, "Ga 4p": 20, "Pd 4d": 16, "Ga 4s": 4, "the rest": 4}, "states_at_the_fermi_level_per_eV_per_atom_of_its_element": {"Zr 4d": 1.04, "Pd 4d": 0.3, "Ga 4s": 0.038, "Ga 4p": 0.18}}, "structure": {"cell": {"a": 4.241, "b": 9.95, "c": 6.334}, "sites": [["Zr", "4c", 0, 0.08, 0.25], ["Pd", "4c", 0, 0.794, 0.25], ["Ga", "8f", 0, 0.3763, 0.0488]], "relaxed_in": "r²SCAN", "starting_structure": "a calculated one from the Alexandria database"}, "ground_state": {"method": "r²SCAN", "program": "our DFT code", "energy_above_hull_meV_per_atom": 11, "magnetic_order": "none"}, "notes_on_the_results": {"notes": ["Within 1.5 eV of the Fermi level the density of states, per eV and atom and averaged over about 0.1 eV, is highest (0.72) at −1.30 eV. Within 1.5 eV of the Fermi level it is lowest (0.16) at −0.40 eV.", "The remaining notes are on the crystal's structure and ground state.", "The crystal lies 11 meV per atom above another structure of this formula, one from Alexandria in space group Pnma."]}, "run_times": {"this_property": ["Our DFT code, r²SCAN single point with density of states (8 atoms, 486 k-points, 3,179-point k-mesh for the density of states): 27 s on 16 vCPUs (AMD EPYC)."]}}